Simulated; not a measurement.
{"formula": "RuPt2", "space_group": "Cmcm", "property": "orbital make-up of the electronic states", "method": {"name": "r²SCAN, with Löwdin's projections of the states", "program": "our DFT code", "known_error": "In our tests on 61 crystals, our DFT code and VASP agreed within 0.05 eV on a centre and 1 point on a share nine times in ten, but another choice of orbitals often changes a share by 10 to 60% of itself, and typically moves a centre by 0.1 eV, or by 0.3 for an early metal's d and 0.7 for a metal's p."}, "notes": ["Our DFT code projects the states on free atoms' orbitals, made orthogonal by Löwdin's method, and our own script averages over energy, so counts and shares are approximate.", "A shell's centre is the mean energy of the middle 80% of its filled states, over all its element's atoms, and its marks are the means around their 10% and 90% points. Its count includes its share of the bonds, so a formally empty shell has one too.", "Energies are from the Fermi level, and states are counted down to −12 eV. A shell may have gaps between its marks, so its centre is a mean and needn't be a level. Weight in a distant band can pull a mark far out, and the centre too.", "Densities of states are of both spins, and are converged to about 5%, except beside narrow peaks and in dips. Those at the Fermi level are averaged over about 0.1 eV, so beside a steep edge they take in its tail.", "The rest of the states lies in shells that aren't named, such as most elements' outer s, or in no orbital, as between the atoms. Most metals' empty p shells aren't projected on, so their neighbours' counts and shares take in part of that weight.", "These states are calculated without spin–orbit coupling, which would split Pt 5d.", "The remaining notes are on the crystal's structure and ground state.", "The magnetic orders were compared without spin–orbit coupling, which is strong on Ru, and can change which is lowest."], "caution": "The crystal's structure or ground state is in some doubt; see the notes after the results.", "values": {"filled_shells": {"Ru 4d": {"electrons_per_atom": 7.2, "centre_eV": -2.98, "lower_mark_eV": -6.2, "upper_mark_eV": -0.5}, "Pt 5d": {"electrons_per_atom": 8.9, "centre_eV": -3.9, "lower_mark_eV": -6.4, "upper_mark_eV": -1.1}}, "states_at_the_fermi_level_per_eV_per_atom": 1.14, "mean_states_per_eV_per_atom_in_ranges_from_the_fermi_level": {"−1.5 to 0 eV": 1.05, "−0.3 to 0 eV": 1.12, "0 to 0.3 eV": 1.15, "0 to 1.5 eV": 0.91}, "shares_at_the_fermi_level_percent": {"Pt 5d": 55, "Ru 4d": 40, "the rest": 5}, "states_at_the_fermi_level_per_eV_per_atom_of_its_element": {"Ru 4d": 1.36, "Pt 5d": 0.94}}, "structure": {"cell": {"a": 3.885, "b": 11.714, "c": 3.886}, "sites": [["Ru", "4c", 0, 0.078, 0.25], ["Pt", "4c", 0, 0.4197, 0.25], ["Pt", "4c", 0, 0.7484, 0.25]], "relaxed_in": "r²SCAN", "starting_structure": "a calculated one from the Alexandria database"}, "ground_state": {"method": "r²SCAN", "program": "our DFT code", "energy_above_hull_meV_per_atom": 43, "magnetic_order": "antiferromagnetic"}, "notes_on_the_results": {"notes": ["Within 1.5 eV of the Fermi level the density of states, per eV and atom and averaged over about 0.1 eV, is highest (1.45) at +0.60 eV. Within 1.5 eV of the Fermi level it is lowest (0.27) at +1.40 eV.", "The remaining notes are on the crystal's structure and ground state.", "Another structure of this formula, one from Alexandria in space group I4/mmm, lies 15 meV per atom below the crystal.", "Only some starts reach its moments, and DFT often gives such a metal moments that the real one lacks, so this one's may not be real."]}, "run_times": {"this_property": ["Our DFT code, r²SCAN single point with density of states (12 atoms, 270 k-points, 1,683-point k-mesh for the density of states, spin-polarised): 81 s on 16 vCPUs (Intel Xeon)."]}}